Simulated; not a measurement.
{"formula": "BaCaPt2Sn4", "space_group": "Amm2", "property": "electric field gradients and quadrupole couplings", "method": {"name": "r²SCAN", "program": "dft", "known_error": "These runs use's own PAW data, which differ from the ground state's."}, "notes": ["The gradients are for atoms at rest. Vzz is the tensor's principal value of largest size. A coupling is the size of eQVzz/h, for the isotope's tabulated quadrupole moment Q (Stone, IAEA, INDC(NDS)-0833, 2021). A site's number counts its element's sites in the structure's order.", "Spin–orbit coupling is left out, which can move the gradients at and beside Pt and Sn. In our tests it moved some heavy elements' by next to nothing, and Bi's in Bi₂Se₃ by over half."], "caution": "Some of these results are doubtful; see the notes after them.", "structure": {"cell": {"a": 7.636, "b": 4.419, "c": 12.102}, "sites": [["Ba", "2a", 0, 0, 0], ["Ca", "2b", 0.5, 0, 0.1226], ["Pt", "2a", 0, 0, 0.2701], ["Pt", "2b", 0.5, 0, 0.8522], ["Sn", "4c", 0.2077, 0, 0.7131], ["Sn", "4c", 0.3013, 0, 0.403]], "relaxed_in": "r²SCAN", "starting_structure": "a calculated one from the Open Quantum Materials Database"}, "values": {"sites": {"Ba": {"Vzz_1e21_V_per_m2": -9.03, "asymmetry": 0.91, "isotope": "137Ba", "quadrupole_coupling_size_MHz": 51.6, "highest_NQR_line_MHz": 29.1}, "Ca": {"Vzz_1e21_V_per_m2": -1.68, "asymmetry": 0.8, "isotope": "43Ca", "quadrupole_coupling_size_MHz": 1.66, "highest_NQR_line_MHz": 0.331}, "Pt1": {"Vzz_1e21_V_per_m2": -8.76, "asymmetry": 0.45, "Vzz_axis": "along b"}, "Pt2": {"Vzz_1e21_V_per_m2": -6.55, "asymmetry": 0.96, "Vzz_axis": "along b"}, "Sn1": {"Vzz_1e21_V_per_m2": 7.9, "asymmetry": 0.82}, "Sn2": {"Vzz_1e21_V_per_m2": 14.1, "asymmetry": 0.25}}}, "ground_state": {"method": "r²SCAN", "program": "dft", "energy_above_hull_meV_per_atom": 78, "magnetic_order": "none"}, "notes_on_the_results": {"notes": ["By Löwdin's projections in the DFT code, Pt1's d orbitals hold 9.07 electrons, and dxy + dx²−y² − (dxz + dyz)/2 − dz² is +0.01, with z along the axis of Vzz; Pt2's d orbitals hold 9.08 electrons, and dxy + dx²−y² − (dxz + dyz)/2 − dz² is +0.04, with z along the axis of Vzz. These counts move charge from anions to cations, so they compare only between sites with like neighbours, and to about 0.03 electron. A positive imbalance makes Vzz more positive, but uneven p orbitals, which aren't counted, often outweigh it.", "The gradient at Pt1 and Pt2 is what is left of large parts that cancel.", "At Ba, Ca, Sn1 and Sn2, a coarser mesh of k-points may change the gradient by up to a quarter, or by 0.04 × 10²¹ V/m² where it is small.", "We haven't compared a gradient at Pt1 and Pt2 with measurement, so the known error doesn't cover it.", "Where the asymmetry is near 1, Vzz's sign and axis say little."]}, "run_times": {"this_property": ["r²SCAN single point with electric field gradients (8 atoms, 2,100 k-points): 2.2 min on 4 vCPUs (Intel Xeon).", "r²SCAN single point with electric field gradients on a coarser k-mesh as a check (8 atoms, 960 k-points): 88 s on 4 vCPUs (Intel Xeon).", "r²SCAN single point (8 atoms, 480 k-points): 85 s on 4 vCPUs (Intel Xeon).", "Together these used 20 vCPU-minutes."]}}